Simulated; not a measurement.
{"formula": "FeRh5Cu2", "space_group": "I4/mmm", "property": "orbital make-up of the electronic states", "method": {"name": "r²SCAN, with Löwdin's projections of the states", "program": "our DFT code", "known_error": "In our tests on 61 crystals, our DFT code and VASP agreed within 0.05 eV on a centre and 1 point on a share nine times in ten, but another choice of orbitals often changes a share by 10 to 60% of itself, and typically moves a centre by 0.1 eV, or by 0.3 for an early metal's d and 0.7 for a metal's p."}, "notes": ["Our DFT code projects the states on free atoms' orbitals, made orthogonal by Löwdin's method, and our own script averages over energy, so counts and shares are approximate.", "A shell's centre is the mean energy of the middle 80% of its filled states, over all its element's atoms, and its marks are the means around their 10% and 90% points. Its count includes its share of the bonds, so a formally empty shell has one too.", "Energies are from the Fermi level, and states are counted down to −12 eV. A shell may have gaps between its marks, so its centre is a mean and needn't be a level. Weight in a distant band can pull a mark far out, and the centre too.", "Densities of states are of both spins, and are converged to about 5%, except beside narrow peaks and in dips. Those at the Fermi level are averaged over about 0.1 eV, so beside a steep edge they take in its tail.", "The rest of the states lies in shells that aren't named, such as most elements' outer s, or in no orbital, as between the atoms. Most metals' empty p shells aren't projected on, so their neighbours' counts and shares take in part of that weight.", "The remaining notes are on the crystal's structure and ground state.", "r²SCAN puts the magnetic metals Cr, Fe and Co too low in energy beside many of their compounds, so one that has been made can seem unstable, most of all where that element is among its competing phases.", "r²SCAN can give a metal moments that are too large, or that the real one lacks, and can choose the wrong order."], "structure": {"cell": {"a": 3.785, "c": 14.622}, "sites": [["Fe", "2a", 0, 0, 0], ["Rh", "2b", 0, 0, 0.5], ["Rh", "8g", 0, 0.5, 0.1256], ["Cu", "4e", 0, 0, 0.2501]], "relaxed_in": "r²SCAN", "starting_structure": "a calculated one from the Alexandria database"}, "values": {"filled_shells": {"Fe 3d": {"electrons_per_atom": 6.4, "centre_eV": -3.62, "lower_mark_eV": -5.4, "upper_mark_eV": -1.0}, "Rh 4d": {"electrons_per_atom": 8.3, "centre_eV": -2.75, "lower_mark_eV": -5.2, "upper_mark_eV": -0.5}, "Cu 3d": {"electrons_per_atom": 9.7, "centre_eV": -2.69, "lower_mark_eV": -4.2, "upper_mark_eV": -1.2}}, "states_at_the_fermi_level_per_eV_per_atom": 0.93, "mean_states_per_eV_per_atom_in_ranges_from_the_fermi_level": {"−1.5 to 0 eV": 1.42, "−0.3 to 0 eV": 1.13, "0 to 0.3 eV": 0.82, "0 to 1.5 eV": 0.83}, "shares_at_the_fermi_level_percent": {"Rh 4d": 72, "Cu 3d": 9, "Fe 3d": 6, "the rest": 13}, "states_at_the_fermi_level_per_eV_per_atom_of_its_element": {"Fe 3d": 0.47, "Rh 4d": 1.07, "Cu 3d": 0.34}}, "ground_state": {"method": "r²SCAN", "program": "our DFT code", "energy_above_hull_meV_per_atom": 59, "magnetic_order": "antiferromagnetic"}, "notes_on_the_results": {"notes": ["Within 1.5 eV of the Fermi level the density of states, per eV and atom and averaged over about 0.1 eV, is highest (1.66) at −0.80 eV. Within 1.5 eV of the Fermi level it is lowest (0.62) at the upper end of that range."]}, "run_times": {"this_property": ["Our DFT code, r²SCAN single point with density of states (16 atoms, 500 k-points, 2,916-point k-mesh for the density of states, spin-polarised): 3.5 min on 16 vCPUs (AMD EPYC)."]}}